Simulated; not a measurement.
{"formula": "TlSr2AcS4", "space_group": "P2/m", "property": "refractive index and optical absorption", "method": {"name": "r²SCAN+rVV10 by independent particles, moved to HSE06's gap, without excitons, local fields, phonons or spin–orbit coupling", "program": "dft", "known_error": "In our tests on 54 crystals with direct gaps over 1.2 eV, it missed the refractive index measured below the gap by 3% on average, while Abbe numbers were about a quarter too high, and absorption near the edge was often only half the measured."}, "notes": ["If p, d or f levels of Tl form a band edge, spin–orbit coupling mixes them, which can brighten a weak or forbidden transition, though not one that parity forbids, and can shrink the spread between polarisations.", "The onsets share the error of HSE06's gap. In our tests on 150 semiconductors to which it gave 1 to 4 eV, HSE06 missed the measured gap by 0.3 eV on average, and was up to about 1 eV too narrow in ionic ones.", "Coordinates of k are in the reciprocal axes of the conventional cell.", "The remaining notes are on the crystal's structure and ground state.", "Without spin–orbit coupling, a narrow gap in r²SCAN+rVV10 of a compound of Sb, Te, Hg or Tl can be too wide as well as too narrow."], "structure": {"cell": {"a": 7.45, "b": 4.332, "c": 7.486, "beta": 108.67}, "sites": [["Tl", "1a", 0, 0, 0], ["Sr", "1e", 0.5, 0.5, 0], ["Sr", "1g", 0.5, 0, 0.5], ["Ac", "1f", 0, 0.5, 0.5], ["S", "2m", 0.2528, 0, 0.739], ["S", "2n", 0.2641, 0.5, 0.2715]], "relaxed_in": "r²SCAN+rVV10", "starting_structure": "a calculated one from the Alexandria database"}, "values": {"refractive_index_at_long_wavelengths": 2.31, "electronic_permittivity": 5.35, "refractive_index_at_589_nm": 2.44, "refractive_index_at_589_nm_by_polarisation": {"along b": 2.43, "at 54° from c": 2.44, "at 36° from a": 2.46}, "birefringence_at_long_wavelengths": 0.028, "birefringence_at_589_nm": 0.031, "abbe_number": null, "onset_of_direct_absorption_at_1_per_μm_eV": 3.18, "onset_above_band_gap_eV": 1.63, "onset_of_direct_absorption_at_10_per_μm_eV": 3.81, "direct_absorption_at_589_nm_per_μm": 0, "efficiency_of_an_ideal_solar_cell_0.5_μm_thick_by_direct_absorption_percent": 2.7}, "ground_state": {"method": "r²SCAN+rVV10", "program": "dft", "energy_above_hull_meV_per_atom": 73, "magnetic_order": "none"}, "notes_on_the_results": {"notes": ["Every transition is moved up by 0.45 eV, which makes the least direct gap 2.25 eV, as in HSE06. The band gap in HSE06 is 1.54 eV, and without phonons nothing is absorbed between the two.", "The transition across r²SCAN+rVV10's least direct gap, at a point near k = (0.19, 0, −0.43), is weak: its Kane energy 2|p|²/m is 0.01 eV, as a mean over polarisations. The first transition at that point whose mean Kane energy is 1 eV or more lies 1.88 eV higher.", "Direct absorption that is under 1 per μm, but can still matter in a thick piece, begins at the least direct gap of 2.25 eV.", "Some polarisation reaches 1 per μm at 3.16 eV, and at 3.30 eV all of them do, a spread of 0.14 eV. The first polarisation lies at 8° from c and the last along b, 90° apart.", "Up to 9 eV, the mean ε₂, smoothed by 0.1 eV, has peaks of 8.1 at 5.5 eV and 8.9 at 6.3 eV.", "The mean index rises by 0.1046 from 656 to 486 nm, for an Abbe number of 13.8, which doesn't count, since the crystal absorbs at or near those wavelengths.", "Sunlight (AM1.5G) offers 27.5 mA/cm² above the band gap of 1.54 eV, of which a film 500 nm thick on a mirror, with no reflection at its front, absorbs 2.5 by direct transitions. With only the radiative loss of a perfect absorber with that gap, a film's efficiency would be 2.7%. With so indirect a gap a real film also absorbs with a phonon's help, as silicon does, and could be far more efficient."]}, "run_times": {"this_property": ["HSE06 single point with band energies (8 atoms, 80 k-points, bands at 7 k-points): 27 s on 16 vCPUs (Intel Xeon).", "r²SCAN+rVV10 single point with independent-particle optics, 2 runs (8 atoms, 80 k-points): 38 s (1 k-point for the optics, 38 empty bands) and 8.1 min (63 empty bands, k·p interpolation between the k-points) on 4 vCPUs (Intel Xeon).", "Together these used 42 vCPU-minutes."]}}